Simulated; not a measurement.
{"formula": "Zn3BeS4", "space_group": "I-42m", "property": "Seebeck coefficient against doping and temperature", "of": {"carriers": "electrons"}, "method": {"name": "Boltzmann equation at a constant relaxation time, on r²SCAN's bands with spin–orbit coupling", "program": "The DFT code and BoltzTraP2 26.3.1"}, "notes": ["BoltzTraP2 interpolated the bands from 185 k-points that symmetry leaves distinct, and misses further points near the edges by about 1 meV.", "Each mass is that of one parabolic band with as many electrons and the same conductivity or Seebeck coefficient.", "The values without an axis are for grains of all orientations side by side.", "While one sign of carrier conducts, the coefficient depends on how the relaxation time changes with energy, and not on its length. The second set of values has scattering in proportion to the density of states, which in doped crystals missed measurements by more, nearly always falling short, and sometimes had the wrong sign.", "Doping only moves the Fermi level in the static crystal's bands, which is crude at 10²¹ per cm³. Phonon drag and polarons are left out, and whether the crystal can be so doped or so heated isn't calculated.", "The remaining notes are on the crystal's structure and ground state.", "The gap in r²SCAN is typically 20 to 30% too narrow, by our tests."], "caution": "Some of these results are doubtful; see the notes after them.", "structure": {"cell": {"a": 5.262, "c": 10.485}, "sites": [["Zn", "2a", 0, 0, 0], ["Zn", "4d", 0, 0.5, 0.25], ["Be", "2b", 0, 0, 0.5], ["S", "8i", 0.2329, 0.2329, 0.382]], "relaxed_in": "r²SCAN", "starting_structure": "a calculated one from the Alexandria database"}, "values": {"net_doping_per_cm3": [1e+18, 1e+19, 1e+20, 1e+21], "seebeck_coefficient_microvolt_per_K": {"300 K": [-313, -136, -46, null], "600 K": [-409, -220, -103, null], "900 K": [-490, -299, -163, null]}, "seebeck_coefficient_with_scattering_by_density_of_states_microvolt_per_K": {"300 K": [-262, -96, 10, null], "600 K": [-348, -161, -10, null], "900 K": [-401, -208, -41, null]}, "seebeck_coefficient_by_axis_microvolt_per_K": {"a": {"300 K": [-313, -136, -48, null], "600 K": [-410, -222, -104, null], "900 K": [-491, -300, -163, null]}, "c": {"300 K": [-312, -135, -41, null], "600 K": [-407, -218, -100, null], "900 K": [-487, -296, -162, null]}}, "conductivity_over_relaxation_time_1e18_per_ohm_m_s": {"300 K": [0.11, 1.1, 8.8, null], "600 K": [0.1, 1.0, 8.4, null], "900 K": [0.093, 0.91, 7.7, null]}, "conductivity_over_relaxation_time_by_axis_1e18_per_ohm_m_s": {"a": {"300 K": [0.11, 1.1, 9.3, null], "600 K": [0.11, 1.1, 8.9, null], "900 K": [0.097, 0.95, 8.2, null]}, "c": {"300 K": [0.1, 1.0, 7.8, null], "600 K": [0.096, 0.94, 7.4, null], "900 K": [0.085, 0.83, 6.9, null]}}, "fermi_level_above_the_conduction_band_bottom_eV": {"300 K": [-0.03, 0.06, 0.28, null], "600 K": [-0.11, 0.02, 0.25, null], "900 K": [-0.23, -0.04, 0.2, null]}, "conductivity_mass_in_electron_masses": {"300 K": [0.25, 0.26, 0.32, null], "600 K": [0.27, 0.28, 0.34, null], "900 K": [0.3, 0.31, 0.36, null]}, "seebeck_mass_in_electron_masses": {"300 K": [0.24, 0.25, 0.33, null], "600 K": [0.26, 0.27, 0.4, null], "900 K": [0.32, 0.34, 0.49, null]}, "highest_power_factor_over_relaxation_time_1e10_W_per_m_K2_s": {"300 K": 6.6, "600 K": 24, "900 K": 48}, "doping_at_that_power_factor_per_cm3": {"300 K": 6e+20, "600 K": 7e+20, "900 K": 8e+20}, "seebeck_coefficient_at_that_power_factor_microvolt_per_K": {"300 K": -42, "600 K": -79, "900 K": -107}, "with_a_coefficient_of_at_least_100_microvolt_per_K": {"highest_power_factor_over_relaxation_time_1e10_W_per_m_K2_s": {"300 K": 2.0, "600 K": 10}, "doping_at_that_power_factor_per_cm3": {"300 K": 1e+19, "600 K": 1e+20}, "seebeck_coefficient_at_that_power_factor_microvolt_per_K": {"300 K": -136, "600 K": -100}}, "gap_of_these_bands_eV": 3.35}, "ground_state": {"method": "r²SCAN", "program": "dft", "energy_above_hull_meV_per_atom": 12, "magnetic_order": "none"}, "notes_on_the_results": {"notes": ["The bands have a gap of 3.35 eV, against a gap of 3.37 eV without spin–orbit coupling.", "Within 0.3 eV of their bottom, the conduction bands have minima at Γ (one valley) and at Γ (one valley, 0.29 eV higher).", "A null Seebeck coefficient at one doping is where the Fermi level would lie over 0.5 eV beyond the gap, which wasn't calculated.", "The highest power factor is sought among the dopings of 10¹⁷ to 10²¹ per cm³ that give the coefficient the carriers' own sign, and leave the Fermi level within 0.5 eV of the gap. At 300, 600 and 900 K it is still rising at one of those limits. At 300 and 600 K its coefficient is under 100 μV/K in size, so the carriers' own conduction of heat would leave a poor thermoelectric."], "on_the_method": {"known_error": "In our only tests with gaps over 1 eV in r²SCAN, on three oxides and TiCoSb, whose gaps reach 2.2 eV, it fell short of all 14 measured coefficients, typically by a third."}}, "run_times": {"this_property": ["r²SCAN+SOC single point with band energies, 3 runs (8 atoms, 75 k-points): from 10 s (bands at 30 k-points) to 16 s (bands at 93 k-points) on 16 vCPUs (AMD EPYC), summing to 38 s.", "BoltzTraP2, band interpolation and Boltzmann transport (8 atoms, 16 bands, 185 irreducible k-points): 8 s on 4 vCPUs (AMD EPYC).", "BoltzTraP2, band interpolation and search for valleys (8 atoms, 16 bands, 185 irreducible k-points): 3 s on 4 vCPUs (AMD EPYC).", "Together these used 11 vCPU-minutes."]}}